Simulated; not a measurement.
{"formula": "LaVO4", "space_group": "I4_1/amd", "property": "point defect", "of": {"defect": "N on O's site"}, "method": {"name": "HSE06 supercell at one k-point, with the atoms held where r²SCAN left them after a search in PBEsol, and corrected for its size", "program": "VASP 6.6.1, with our DFT code for the band gap and the permittivities, and pydefect 0.10.1 for the correction", "known_error": "Only two deep acceptors' levels were checked, which were 0.06 and 0.13 eV deeper than measured."}, "notes": ["Charges from +1 to −1 were calculated, in a supercell of 48 atoms whose images lie 9.9 Å apart. There, at one mean-value k-point, away from Γ, VASP relaxed eight defect structures with PBEsol, and then, with r²SCAN, the best at each charge that the defect held. A relaxation stops, often at its first step in the second functional, once it is predicted to gain under 4 meV more in the first or 8 meV in the second, and that gain is counted. One that runs out of steps may have up to 50 meV left. The size correction (after Kumagai and Oba) uses a static permittivity of 10.5 to 14.9 by axis.", "Each charge's spin was chosen in PBEsol, at a k-point that splits degenerate levels, so a higher one may be the true one. Only the nearest neighbours are listed, so longer bonds may be left out.", "In such a compound of V, HSE06's gap may be too wide as well as too narrow, and the levels' depths err with it.", "The remaining notes are on the crystal's structure and ground state.", "In our tests on thirteen oxides of pentavalent V, the gap in r²SCAN was from 13% narrower than the measured one to 30% wider, and more often wider."], "caution": "Some of these results are doubtful; see the notes after them.", "structure": {"origin_choice": 2, "cell": {"a": 7.468, "c": 6.543}, "sites": [["La", "4a", 0, 0.75, 0.125], ["V", "4b", 0, 0.25, 0.375], ["O", "16h", 0, 0.0731, 0.2088]], "relaxed_in": "r²SCAN", "starting_structure": "a calculated one from the Materials Project"}, "values": {"host_band_gap_eV": 4.58, "stable_charges": [1, 0, -1], "transition_levels": [{"charges": "+1/0", "above_valence_band_eV": 1.42, "below_conduction_band_eV": 3.17}, {"charges": "0/-1", "above_valence_band_eV": 2.32, "below_conduction_band_eV": 2.26}]}, "ground_state": {"method": "r²SCAN", "program": "our DFT code", "energy_above_hull_meV_per_atom": 0, "magnetic_order": "none"}, "notes_on_the_results": {"notes": ["VASP then ran HSE06 on three of the defect's structures and on the perfect cell, with the atoms held. Those are the states that were stable in r²SCAN or might become so, and the hybrid hasn't tested any other charge. The valence-band top is the perfect cell's highest level, moved by r²SCAN's step from its k-point to the true top, and the gap of 4.6 eV is HSE06's by our DFT code.", "As the Fermi level rises through the gap, the defect's charge goes from +1 to 0, then −1. (+1/0) lies 1.42 eV above the valence-band top and 3.17 eV below the conduction-band bottom. (0/−1) lies 2.32 eV above the valence-band top and 2.26 eV below the conduction-band bottom.", "Counting from the valence-band top, the study from r²SCAN's energies, in the same gap, has (+1/0) at 1.33 eV; (0/−1) at 2.30 eV.", "At a charge of −1, it has 1 V at 1.69 Å and 2 La at 2.45 to 2.51 Å, where O had 1 V at 1.71 Å and 2 La at 2.47 to 2.55 Å. At a charge of 0, with one unpaired electron and 68% of the atoms' spin on one N, it has 1 V at 1.77 Å and 2 La at 2.54 to 2.63 Å, where O had 1 V at 1.71 Å and 2 La at 2.47 to 2.55 Å. At a charge of +1, with two unpaired electrons and 66% of the atoms' spin on one N, it has 1 V at 1.89 Å and 1 La at 2.63 Å, where O had 1 V at 1.71 Å and 2 La at 2.47 to 2.55 Å.", "At a charge of −1, HSE06 leaves a force of 1.0 eV/Å, net of any in the perfect cell, on an atom, so that state might gain up to some tenths of an eV by relaxing."]}, "run_times": {"this_property": ["Our DFT code, r²SCAN single point (12 atoms, 45 k-points): 4 s on 4 vCPUs (AMD EPYC).", "Our DFT code, HSE06 single point with band energies (12 atoms, 3×3×3 k-mesh, bands at 1 k-point): 13 s on 16 vCPUs (AMD EPYC).", "Our DFT code, r²SCAN single point with band energies (12 atoms, 5×5×5 k-mesh, bands at 4 k-points): 5 s on 4 vCPUs (AMD EPYC).", "Our DFT code, r²SCAN DFPT Γ-point phonons, permittivity and Born charges with their ground state (12 atoms, 45 k-points, 45-point k-mesh for the density and further k-points of its own for the field's response): 10 s on 16 vCPUs (AMD EPYC).", "pydefect, finite-size charge corrections, 9 runs: 2 to 3 s each on 4 vCPUs (AMD EPYC), summing to 20 s.", "Its runs, timed or not, include those on the perfect crystal, and the semilocal search for the defect's structures."]}}